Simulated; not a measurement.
{"material": "amorphous Sc₀.₇Ga₀.₃O₁.₅ on Si", "family": "amorphous insulators on silicon, germanium and other cubic channels", "design": {"channel": "Si", "host": "Sc", "guest": "Ga", "share": 0.3, "nitrogen": 0}, "what": "one periodic stack of amorphous Sc₀.₇Ga₀.₃O₁.₅ and Si(001), with two interfaces", "formula": "Ga15Sc35O91Si88", "method": "A stack is periodic, with two abrupt interfaces on Si(001), and has no native oxide, interlayer, hydrogen or fixed charge. The insulator has just enough extra anions to take the electrons of the faces' cut bonds. The insulator was melted and quenched between the faces by the learned potential PET-MAD, with every mass set to 25 u, under restraints that keep the channel whole, its back bonds free of anions, the anions apart and the film unpolarised. Then r²SCAN relaxed it for up to about eight steps at one k-point, with the channel's inner planes held, and lined up the two sides by the potentials at their atoms. The insulator's edges are medians over 6 cells of the glass alone, which PET-MAD quenched and r²SCAN relaxed. They are from PBE0 with 1/ε∞ of exact exchange, in one snapshot of PET-MAD's zero-point and 300 K vibrations. The channel's edges are HSE06's at r²SCAN's lattice, with the valence edge raised as spin–orbit coupling raises r²SCAN's. The code is our DFT code, but for the channel's lattice and spin–orbit shift and the glass's ε∞, which are VASP's.", "check_against_measurements": {"summary": "This method failed its check, against internal photoemission from one group on 12 channels and photoemission from seven groups on silicon. Between channels, a change in the insulator's conduction edge over the channel's valence edge was 0.68 eV off (root mean square), where 0.5 was allowed and predicting no change gives 0.70. A change of insulator was 0.69 eV off for electrons, against 0.64, and 0.87 for holes, against 0.92. Without silica, both were about twice as far off as predicting no change. Against internal photoemission, the conduction edges of insulators other than silica lay 0.5 eV too low on silicon, on average, and 0.5 eV too high on germanium. Barriers for holes were 0.7 eV too high on average, and Al₂O₃'s and HfO₂'s on silicon 0.9 to 2.3 eV too high. Nine of the alloy channels weren't compared, SiGe among them. The channel's gap, which the barrier for electrons subtracts, is unchecked, as are the density, the permittivity and the bonds.", "properties": {}}, "caveats": ["The potential feels no long-range field, and it sets where the ions near the interface end up, and so the interface's dipole. Melting eight pairs again in r²SCAN moved their mean barriers by up to 0.7 eV, and the standard errors leave that out.", "A stack has a gap if r²SCAN gives it over 0.3 eV at its one k-point. The others are averaged in, and the mean is unsound if they are the majority.", "By our own rule, a cell is partly crystallised if its cations' strongest Bragg peak is over half a perfect crystal's. Glassy ones have 0.15 to 0.4 of it, and some lie between.", "The hybrid's gaps of these glasses can miss those of real films by about 2 eV either way. Silica's is 9.9 eV against a measured 8.9 (Afanas'ev and Stesmans, 2000)."], "against_photoemission": "This very pair wasn't compared. In the check's Sc₂O₃ on Si, the insulator's conduction edge over the channel's valence edge is 0.33 eV below one group's measured value, and the barrier for holes is 0.51 eV above what follows from that group's gap of the insulator. This design may miss by another amount.", "this_stack": {"electron_barrier_ev": 1.237, "hole_barrier_ev": 3.356, "r2scan_gap_at_one_k_point_ev": 1.166}, "mean_of_all_stacks": {"electron_barrier_ev": 1.054, "hole_barrier_ev": 3.539, "percent_with_a_gap": 80.0}, "partly_crystallised": false, "strongest_bragg_peak_of_the_cations": 0.397, "mean_atom_of_the_channel_faces": {"bonds_to_insulator_anions": 2.062, "bonds_to_insulator_cations": 0.0, "bonds_along_the_face": 0.0, "share_with_under_four_bonds": 0.0}, "largest_force_left_ev_angstrom": 0.521, "quench_ps": 14.1, "structure_from_learned_potential": {"lattice_angstrom": [[10.88, 0.0, 0.0], [0.0, 10.88, 0.0], [0.0, 0.0, 31.948]], "sites_fractional": [["Si", 0.0191, 0.0114, 0.4246], ["Si", 0.2244, 0.2283, 0.4245], ["Si", 0.9609, 0.4521, 0.4292], ["Si", 0.2407, 0.7516, 0.433], ["Si", 0.5442, 0.0531, 0.4325], ["Si", 0.7527, 0.2503, 0.4168], ["Si", 0.5115, 0.5123, 0.4201], ["Si", 0.7206, 0.721, 0.4328], ["Si", 0.1149, 0.3698, 0.3837], ["Si", 0.3829, 0.1283, 0.3863], ["Si", 0.1291, 0.8721, 0.3836], ["Si", 0.3591, 0.6233, 0.3853], ["Si", 0.6258, 0.3786, 0.3779], ["Si", 0.8784, 0.1162, 0.3806], ["Si", 0.6253, 0.881, 0.3908], ["Si", 0.8708, 0.6194, 0.389], ["Si", 0.9981, 0.2466, 0.3391], ["Si", 0.2557, 0.0004, 0.342], ["Si", 0.9982, 0.7455, 0.3434], ["Si", 0.2434, 0.4966, 0.3414], ["Si", 0.4976, 0.2497, 0.3397], ["Si", 0.7463, 0.9926, 0.3415], ["Si", 0.4953, 0.7539, 0.3447], ["Si", 0.7546, 0.5051, 0.3397], ["Si", 0.125, 0.125, 0.298], ["Si", 0.375, 0.375, 0.298], ["Si", 0.125, 0.625, 0.298], ["Si", 0.375, 0.875, 0.298], ["Si", 0.625, 0.125, 0.298], ["Si", 0.875, 0.375, 0.298], ["Si", 0.625, 0.625, 0.298], ["Si", 0.875, 0.875, 0.298], ["Si", 0.0, 0.0, 0.2554], ["Si", 0.25, 0.25, 0.2554], ["Si", 0.0, 0.5, 0.2554], ["Si", 0.25, 0.75, 0.2554], ["Si", 0.5, 0.0, 0.2554], ["Si", 0.75, 0.25, 0.2554], ["Si", 0.5, 0.5, 0.2554], ["Si", 0.75, 0.75, 0.2554], ["Si", 0.125, 0.375, 0.2128], ["Si", 0.375, 0.125, 0.2128], ["Si", 0.125, 0.875, 0.2128], ["Si", 0.375, 0.625, 0.2128], ["Si", 0.625, 0.375, 0.2128], ["Si", 0.875, 0.125, 0.2128], ["Si", 0.625, 0.875, 0.2128], ["Si", 0.875, 0.625, 0.2128], ["Si", 0.0, 0.25, 0.1703], ["Si", 0.25, 0.0, 0.1703], ["Si", 0.0, 0.75, 0.1703], ["Si", 0.25, 0.5, 0.1703], ["Si", 0.5, 0.25, 0.1703], ["Si", 0.75, 0.0, 0.1703], ["Si", 0.5, 0.75, 0.1703], ["Si", 0.75, 0.5, 0.1703], ["Si", 0.125, 0.125, 0.1277], ["Si", 0.375, 0.375, 0.1277], ["Si", 0.125, 0.625, 0.1277], ["Si", 0.375, 0.875, 0.1277], ["Si", 0.625, 0.125, 0.1277], ["Si", 0.875, 0.375, 0.1277], ["Si", 0.625, 0.625, 0.1277], ["Si", 0.875, 0.875, 0.1277], ["Si", 0.0041, 0.9962, 0.0858], ["Si", 0.2506, 0.2485, 0.0833], ["Si", 0.0002, 0.5002, 0.083], ["Si", 0.2517, 0.748, 0.0839], ["Si", 0.497, 0.0027, 0.0816], ["Si", 0.7575, 0.249, 0.0849], ["Si", 0.5093, 0.4934, 0.0856], ["Si", 0.744, 0.7578, 0.0853], ["Si", 0.1272, 0.3719, 0.0396], ["Si", 0.3667, 0.1199, 0.0359], ["Si", 0.1247, 0.8739, 0.0405], ["Si", 0.3845, 0.6172, 0.0448], ["Si", 0.6506, 0.3841, 0.0406], ["Si", 0.8881, 0.1262, 0.0435], ["Si", 0.624, 0.8808, 0.0382], ["Si", 0.8758, 0.6405, 0.0441], ["Si", 0.0273, 0.2227, 0.997], ["Si", 0.2248, 0.0066, 0.9936], ["Si", 0.9717, 0.78, 0.9995], ["Si", 0.2761, 0.4812, 0.0012], ["Si", 0.4556, 0.2559, 0.9868], ["Si", 0.7763, 0.9956, 0.0011], ["Si", 0.5178, 0.7242, 0.9999], ["Si", 0.7456, 0.5395, 0.9993], ["O", 0.8251, 0.5172, 0.9556], ["Ga", 0.601, 0.2462, 0.684], ["O", 0.5412, 0.0511, 0.7831], ["Sc", 0.6936, 0.3859, 0.5806], ["O", 0.1712, 0.6527, 0.7207], ["O", 0.1776, 0.7476, 0.5684], ["Ga", 0.4443, 0.2802, 0.6041], ["Sc", 0.4495, 0.4724, 0.5204], ["O", 0.9958, 0.0154, 0.8107], ["O", 0.6243, 0.6235, 0.9792], ["O", 0.7895, 0.2097, 0.7909], ["O", 0.8202, 0.2621, 0.5679], ["O", 0.0349, 0.4521, 0.5596], ["O", 0.4324, 0.1092, 0.6084], ["O", 0.8088, 0.0388, 0.868], ["O", 0.944, 0.553, 0.8812], ["Sc", 0.9536, 0.5912, 0.5958], ["O", 0.2207, 0.3994, 0.7241], ["Ga", 0.6234, 0.1868, 0.8033], ["Sc", 0.302, 0.032, 0.5729], ["O", 0.3973, 0.8753, 0.552], ["Ga", 0.9149, 0.6228, 0.8296], ["Sc", 0.7224, 0.6311, 0.5321], ["O", 0.2215, 0.0022, 0.5125], ["Sc", 0.5337, 0.6193, 0.9121], ["O", 0.9518, 0.4482, 0.7269], ["O", 0.276, 0.1613, 0.6795], ["O", 0.9563, 0.2829, 0.9582], ["O", 0.48, 0.3272, 0.7163], ["O", 0.1234, 0.9539, 0.7124], ["O", 0.0143, 0.4787, 0.4764], ["O", 0.227, 0.4799, 0.8118], ["O", 0.5842, 0.981, 0.9033], ["O", 0.0205, 0.7262, 0.9543], ["O", 0.2811, 0.2028, 0.8488], ["Ga", 0.8601, 0.1122, 0.6996], ["O", 0.1019, 0.5196, 0.6436], ["Ga", 0.2649, 0.5601, 0.7613], ["Sc", 0.3686, 0.6976, 0.5723], ["Sc", 0.2019, 0.7323, 0.9448], ["O", 0.2701, 0.9217, 0.9528], ["Sc", 0.8303, 0.8438, 0.6781], ["O", 0.3865, 0.6591, 0.6383], ["Sc", 0.2793, 0.5219, 0.6647], ["O", 0.4605, 0.4451, 0.4609], ["Sc", 0.7351, 0.6613, 0.76], ["O", 0.5184, 0.3447, 0.5574], ["O", 0.779, 0.5553, 0.5938], ["Sc", 0.495, 0.7337, 0.8088], ["Sc", 0.897, 0.8808, 0.8384], ["O", 0.0355, 0.7504, 0.8292], ["O", 0.4064, 0.5671, 0.7237], ["O", 0.4915, 0.0274, 0.4789], ["O", 0.2858, 0.1611, 0.7657], ["O", 0.834, 0.8054, 0.8981], ["Sc", 0.3671, 0.0731, 0.8145], ["O", 0.4826, 0.2147, 0.9374], ["O", 0.9193, 0.0202, 0.653], ["Ga", 0.8412, 0.6436, 0.9157], ["Ga", 0.2839, 0.5372, 0.8654], ["O", 0.6545, 0.1571, 0.4407], ["Ga", 0.7475, 0.9405, 0.9126], ["O", 0.6074, 0.3513, 0.7874], ["O", 0.5332, 0.6244, 0.5439], ["O", 0.8702, 0.7099, 0.7197], ["Ga", 0.3274, 0.2596, 0.7227], ["O", 0.5895, 0.2949, 0.0037], ["O", 0.5324, 0.203, 0.854], ["Sc", 0.1144, 0.0702, 0.7651], ["Sc", 0.6431, 0.1674, 0.9049], ["O", 0.2557, 0.2732, 0.472], ["Sc", 0.5001, 0.7196, 0.6869], ["Ga", 0.0667, 0.3331, 0.7391], ["Sc", 0.0064, 0.6056, 0.6946], ["O", 0.2365, 0.5699, 0.9631], ["O", 0.0056, 0.9542, 0.5668], ["O", 0.0587, 0.2133, 0.6193], ["Ga", 0.3746, 0.9219, 0.4965], ["O", 0.1197, 0.1209, 0.437], ["O", 0.5037, 0.7507, 0.8711], ["Sc", 0.085, 0.8455, 0.6085], ["O", 0.5834, 0.7782, 0.7542], ["Ga", 0.1531, 0.3177, 0.8403], ["Sc", 0.1067, 0.0887, 0.6646], ["Sc", 0.6568, 0.454, 0.8431], ["Sc", 0.2411, 0.8329, 0.7331], ["Sc", 0.9048, 0.3778, 0.9104], ["O", 0.2244, 0.3977, 0.8889], ["O", 0.0149, 0.2027, 0.5243], ["O", 0.8677, 0.8827, 0.9847], ["O", 0.7561, 0.7362, 0.4814], ["Sc", 0.9072, 0.3598, 0.5169], ["O", 0.2192, 0.9701, 0.6267], ["O", 0.5439, 0.0873, 0.6904], ["O", 0.3681, 0.377, 0.9785], ["O", 0.1488, 0.7205, 0.4737], ["O", 0.3598, 0.8199, 0.4529], ["O", 0.7462, 0.456, 0.5207], ["Sc", 0.4297, 0.8903, 0.9073], ["O", 0.5933, 0.3149, 0.633], ["O", 0.8001, 0.7487, 0.8118], ["Ga", 0.1752, 0.1721, 0.5085], ["O", 0.3141, 0.7114, 0.7908], ["O", 0.2496, 0.6943, 0.884], ["Sc", 0.0452, 0.8541, 0.5141], ["O", 0.0181, 0.1783, 0.7157], ["O", 0.6481, 0.8187, 0.6742], ["O", 0.9758, 0.9456, 0.4675], ["O", 0.066, 0.259, 0.7912], ["O", 0.3341, 0.9367, 0.8573], ["O", 0.7441, 0.0602, 0.9551], ["O", 0.6935, 0.5825, 0.8875], ["O", 0.7612, 0.2491, 0.7033], ["O", 0.6805, 0.5097, 0.7254], ["Sc", 0.2116, 0.8129, 0.8332], ["O", 0.4504, 0.7497, 0.9536], ["Sc", 0.1579, 0.3474, 0.5942], ["Sc", 0.3894, 0.0287, 0.6629], ["O", 0.004, 0.2882, 0.8679], ["O", 0.4547, 0.4796, 0.8779], ["Sc", 0.6033, 0.9542, 0.73], ["O", 0.9603, 0.6892, 0.5413], ["O", 0.2359, 0.938, 0.7852], ["O", 0.7443, 0.3146, 0.8831], ["O", 0.785, 0.9778, 0.7236], ["O", 0.8137, 0.5064, 0.8022], ["O", 0.2517, 0.2145, 0.5604], ["Sc", 0.118, 0.5863, 0.5191], ["Ga", 0.5312, 0.4668, 0.7496], ["O", 0.2897, 0.5445, 0.5407], ["O", 0.9655, 0.7358, 0.6425], ["O", 0.6116, 0.6176, 0.4328], ["Sc", 0.9448, 0.1324, 0.5788], ["O", 0.1267, 0.1166, 0.9799], ["O", 0.5615, 0.5723, 0.7996], ["Sc", 0.3854, 0.2981, 0.8889], ["Sc", 0.7893, 0.376, 0.753], ["Sc", 0.9102, 0.1669, 0.8344], ["O", 0.3192, 0.3813, 0.6265], ["O", 0.3987, 0.8702, 0.7011], ["O", 0.8549, 0.3395, 0.4449]]}, "structure_after_r2scan": {"lattice_angstrom": [[10.88, 0.0, 0.0], [0.0, 10.88, 0.0], [0.0, 0.0, 31.948]], "sites_fractional": [["Si", 0.0188, 0.0201, 0.4248], ["Si", 0.2245, 0.2369, 0.4271], ["Si", 0.9515, 0.4494, 0.4273], ["Si", 0.2358, 0.7527, 0.4333], ["Si", 0.5417, 0.0532, 0.4313], ["Si", 0.7468, 0.2492, 0.4146], ["Si", 0.5073, 0.5152, 0.4205], ["Si", 0.7176, 0.7168, 0.4346], ["Si", 0.1141, 0.3726, 0.3845], ["Si", 0.3802, 0.1329, 0.3875], ["Si", 0.1273, 0.8769, 0.3847], ["Si", 0.3571, 0.6269, 0.3854], ["Si", 0.6215, 0.3827, 0.3779], ["Si", 0.8768, 0.1179, 0.3798], ["Si", 0.6244, 0.8791, 0.3921], ["Si", 0.8648, 0.6189, 0.3891], ["Si", 0.9992, 0.2473, 0.3391], ["Si", 0.2557, 0.002, 0.3424], ["Si", 0.9975, 0.7465, 0.3438], ["Si", 0.2442, 0.4977, 0.3414], ["Si", 0.4965, 0.2505, 0.3397], ["Si", 0.7457, 0.9906, 0.3415], ["Si", 0.4953, 0.7545, 0.3446], ["Si", 0.7529, 0.5043, 0.3391], ["Si", 0.125, 0.125, 0.298], ["Si", 0.375, 0.375, 0.298], ["Si", 0.125, 0.625, 0.298], ["Si", 0.375, 0.875, 0.298], ["Si", 0.625, 0.125, 0.298], ["Si", 0.875, 0.375, 0.298], ["Si", 0.625, 0.625, 0.298], ["Si", 0.875, 0.875, 0.298], ["Si", 0.0, 0.0, 0.2554], ["Si", 0.25, 0.25, 0.2554], ["Si", 0.0, 0.5, 0.2554], ["Si", 0.25, 0.75, 0.2554], ["Si", 0.5, 0.0, 0.2554], ["Si", 0.75, 0.25, 0.2554], ["Si", 0.5, 0.5, 0.2554], ["Si", 0.75, 0.75, 0.2554], ["Si", 0.125, 0.375, 0.2128], ["Si", 0.375, 0.125, 0.2128], ["Si", 0.125, 0.875, 0.2128], ["Si", 0.375, 0.625, 0.2128], ["Si", 0.625, 0.375, 0.2128], ["Si", 0.875, 0.125, 0.2128], ["Si", 0.625, 0.875, 0.2128], ["Si", 0.875, 0.625, 0.2128], ["Si", 0.0, 0.25, 0.1703], ["Si", 0.25, 0.0, 0.1703], ["Si", 0.0, 0.75, 0.1703], ["Si", 0.25, 0.5, 0.1703], ["Si", 0.5, 0.25, 0.1703], ["Si", 0.75, 0.0, 0.1703], ["Si", 0.5, 0.75, 0.1703], ["Si", 0.75, 0.5, 0.1703], ["Si", 0.125, 0.125, 0.1277], ["Si", 0.375, 0.375, 0.1277], ["Si", 0.125, 0.625, 0.1277], ["Si", 0.375, 0.875, 0.1277], ["Si", 0.625, 0.125, 0.1277], ["Si", 0.875, 0.375, 0.1277], ["Si", 0.625, 0.625, 0.1277], ["Si", 0.875, 0.875, 0.1277], ["Si", 0.0029, 0.9968, 0.0856], ["Si", 0.2494, 0.2478, 0.0826], ["Si", 0.0005, 0.4983, 0.0834], ["Si", 0.2508, 0.7492, 0.0843], ["Si", 0.4936, 0.0041, 0.0816], ["Si", 0.7551, 0.2503, 0.0846], ["Si", 0.5084, 0.4926, 0.0848], ["Si", 0.7442, 0.7556, 0.0859], ["Si", 0.1254, 0.3728, 0.0391], ["Si", 0.3613, 0.1176, 0.034], ["Si", 0.1217, 0.8702, 0.0406], ["Si", 0.3817, 0.6203, 0.0454], ["Si", 0.6458, 0.3797, 0.0385], ["Si", 0.885, 0.1276, 0.0436], ["Si", 0.6217, 0.8787, 0.0402], ["Si", 0.8713, 0.6329, 0.0449], ["Si", 0.0237, 0.2229, 0.9966], ["Si", 0.2148, 0.9994, 0.9915], ["Si", 0.9658, 0.7734, 0.0012], ["Si", 0.271, 0.4901, 0.0014], ["Si", 0.446, 0.2598, 0.9854], ["Si", 0.772, 0.9925, 0.0032], ["Si", 0.5168, 0.7251, 0.0009], ["Si", 0.7412, 0.5362, 0.9981], ["O", 0.8132, 0.5171, 0.9536], ["Ga", 0.5546, 0.2513, 0.6793], ["O", 0.5053, 0.0607, 0.7804], ["Sc", 0.6517, 0.3704, 0.5738], ["O", 0.1342, 0.6655, 0.7185], ["O", 0.1904, 0.8028, 0.5665], ["Ga", 0.3946, 0.2564, 0.5957], ["Sc", 0.3907, 0.4408, 0.5148], ["O", 0.9447, 0.0331, 0.8096], ["O", 0.6181, 0.6202, 0.9817], ["O", 0.7505, 0.2255, 0.7891], ["O", 0.7929, 0.256, 0.5652], ["O", 0.9931, 0.4551, 0.5576], ["O", 0.3969, 0.0841, 0.6073], ["O", 0.7676, 0.0435, 0.8711], ["O", 0.9268, 0.5488, 0.8778], ["Sc", 0.9131, 0.588, 0.5953], ["O", 0.1793, 0.405, 0.7168], ["Ga", 0.5861, 0.1966, 0.7992], ["Sc", 0.2727, 0.9863, 0.5738], ["O", 0.4069, 0.8658, 0.5497], ["Ga", 0.947, 0.6088, 0.8196], ["Sc", 0.6693, 0.6048, 0.522], ["O", 0.2165, 0.9982, 0.5102], ["Sc", 0.5146, 0.614, 0.9129], ["O", 0.91, 0.4551, 0.7225], ["O", 0.2393, 0.165, 0.6769], ["O", 0.9554, 0.2899, 0.9589], ["O", 0.4384, 0.3407, 0.7111], ["O", 0.0784, 0.9614, 0.7134], ["O", 0.9946, 0.4776, 0.4754], ["O", 0.2506, 0.4731, 0.8022], ["O", 0.5534, 0.9882, 0.9084], ["O", 0.0035, 0.7184, 0.9558], ["O", 0.259, 0.1894, 0.8474], ["Ga", 0.8191, 0.1267, 0.6937], ["O", 0.0635, 0.5363, 0.6408], ["Ga", 0.2307, 0.5773, 0.758], ["Sc", 0.3498, 0.6884, 0.5681], ["Sc", 0.1723, 0.7268, 0.9364], ["O", 0.2483, 0.9124, 0.9495], ["Sc", 0.79, 0.8457, 0.6765], ["O", 0.3553, 0.6548, 0.6334], ["Sc", 0.2402, 0.5145, 0.6592], ["O", 0.4436, 0.4403, 0.4575], ["Sc", 0.7105, 0.6695, 0.765], ["O", 0.4796, 0.3249, 0.5503], ["O", 0.7382, 0.5519, 0.5826], ["Sc", 0.4612, 0.7567, 0.8113], ["Sc", 0.8758, 0.8851, 0.8429], ["O", 0.028, 0.8074, 0.857], ["O", 0.3695, 0.5773, 0.72], ["O", 0.4911, 0.0296, 0.4781], ["O", 0.2464, 0.1642, 0.7614], ["O", 0.7942, 0.8016, 0.9015], ["Sc", 0.3301, 0.0678, 0.8069], ["O", 0.4634, 0.2206, 0.936], ["O", 0.881, 0.0373, 0.6463], ["Ga", 0.8163, 0.6362, 0.9082], ["Ga", 0.281, 0.5316, 0.8559], ["O", 0.6521, 0.1569, 0.4398], ["Ga", 0.7135, 0.938, 0.9148], ["O", 0.5565, 0.358, 0.7838], ["O", 0.4889, 0.5937, 0.5373], ["O", 0.8315, 0.7185, 0.718], ["Ga", 0.2883, 0.2675, 0.7195], ["O", 0.584, 0.2916, 0.0016], ["O", 0.5194, 0.2171, 0.8538], ["Sc", 0.0645, 0.08, 0.7651], ["Sc", 0.6295, 0.1686, 0.9022], ["O", 0.252, 0.2817, 0.4759], ["Sc", 0.4576, 0.7162, 0.6834], ["Ga", 0.0277, 0.3437, 0.7361], ["Sc", 0.9687, 0.6157, 0.6943], ["O", 0.2303, 0.5802, 0.9638], ["O", 0.9923, 0.9623, 0.5642], ["O", 0.03, 0.2172, 0.6184], ["Ga", 0.3807, 0.921, 0.4964], ["O", 0.1185, 0.1298, 0.4405], ["O", 0.5026, 0.7487, 0.8732], ["Sc", 0.0496, 0.8353, 0.6043], ["O", 0.57, 0.8002, 0.7634], ["Ga", 0.1303, 0.3055, 0.8378], ["Sc", 0.0721, 0.089, 0.6643], ["Sc", 0.6196, 0.4628, 0.8374], ["Sc", 0.2009, 0.8421, 0.7336], ["Sc", 0.8983, 0.3785, 0.9083], ["O", 0.2069, 0.3988, 0.8804], ["O", 0.0143, 0.2149, 0.5296], ["O", 0.8659, 0.8809, 0.9898], ["O", 0.758, 0.7289, 0.4833], ["Sc", 0.8822, 0.3522, 0.5159], ["O", 0.1778, 0.9615, 0.6305], ["O", 0.5026, 0.0924, 0.6902], ["O", 0.366, 0.3871, 0.9806], ["O", 0.1397, 0.7203, 0.4731], ["O", 0.3561, 0.8151, 0.4544], ["O", 0.7143, 0.4328, 0.5138], ["Sc", 0.4132, 0.8824, 0.9052], ["O", 0.5461, 0.3015, 0.6256], ["O", 0.816, 0.7422, 0.8112], ["Ga", 0.1676, 0.1676, 0.509], ["O", 0.2826, 0.7276, 0.7853], ["O", 0.2526, 0.6854, 0.8793], ["Sc", 0.0566, 0.8691, 0.513], ["O", 0.9755, 0.1873, 0.7135], ["O", 0.6076, 0.8179, 0.6763], ["O", 0.9738, 0.9566, 0.4678], ["O", 0.0378, 0.2731, 0.7886], ["O", 0.3462, 0.9141, 0.8467], ["O", 0.7311, 0.0526, 0.9583], ["O", 0.6685, 0.5662, 0.8882], ["O", 0.7154, 0.2594, 0.6982], ["O", 0.6369, 0.5279, 0.7245], ["Sc", 0.1881, 0.8163, 0.8331], ["O", 0.4557, 0.7584, 0.9553], ["Sc", 0.123, 0.3357, 0.5858], ["Sc", 0.3503, 0.0274, 0.6636], ["O", 0.9899, 0.2721, 0.8683], ["O", 0.4388, 0.4733, 0.8774], ["Sc", 0.5709, 0.9568, 0.7282], ["O", 0.9827, 0.7059, 0.5521], ["O", 0.1867, 0.9485, 0.7869], ["O", 0.7458, 0.2997, 0.8823], ["O", 0.7495, 0.989, 0.7175], ["O", 0.7601, 0.5029, 0.799], ["O", 0.2421, 0.2045, 0.5612], ["Sc", 0.0847, 0.5845, 0.5172], ["Ga", 0.489, 0.4795, 0.7485], ["O", 0.2466, 0.5396, 0.5406], ["O", 0.9197, 0.739, 0.64], ["O", 0.6059, 0.6134, 0.4415], ["Sc", 0.9153, 0.1275, 0.5819], ["O", 0.1202, 0.1139, 0.9794], ["O", 0.5164, 0.5851, 0.8003], ["Sc", 0.3681, 0.2924, 0.8847], ["Sc", 0.7445, 0.389, 0.7492], ["Sc", 0.8614, 0.1789, 0.8367], ["O", 0.2783, 0.3769, 0.6201], ["O", 0.3627, 0.8686, 0.7022], ["O", 0.8493, 0.3353, 0.4426]]}, "definitions": "The barrier for holes is the channel's valence edge less the insulator's, and that for electrons is the insulator's conduction edge less the channel's. By our own rule, the glass's valence edge passes over one filled level for every 20 anions, which in oxides usually puts it 0.2 to 0.7 eV under the highest, and with nitrogen can put it further. Its conduction edge passes over up to as many empty levels that are spread over fewer than ten atoms.", "run_times": ["r²SCAN and HSE06 on the channel's crystal in our DFT code (8 atoms): 26 s on 16 vCPUs (Intel Xeon).", "melt, quench and vibrations of the glass with PET-MAD, 6 runs (110 atoms): 2,546 to 2,725 s each on 4 vCPUs (Intel Xeon).", "r²SCAN relaxation of the glass in our DFT code, 6 runs (110 atoms): 106 to 721 s each on 16 vCPUs (AMD EPYC, Intel Xeon).", "levels of the glass in our DFT code, once with HSE06 and twice with dielectric-dependent PBE0, 6 runs (110 atoms): 258 to 551 s each on 16 vCPUs (AMD EPYC, Intel Xeon).", "melt and quench of the insulator on the channel with PET-MAD, 10 runs (229 atoms): 503 to 1,464 s each on 16 vCPUs (AMD EPYC, Intel Xeon).", "r²SCAN relaxation of the stack in our DFT code, 10 runs (229 atoms): 102 to 337 s each on 16 vCPUs (AMD EPYC, Intel Xeon)."]}